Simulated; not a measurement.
{"formula": "Li2CoSnS4", "space_group": "Pc", "property": "phonon spectrum", "method": {"name": "harmonic phonons by finite displacements in r²SCAN", "program": "The DFT code for the forces and phonopy 4.13 for the interpolation, with our own scripts for the force constants and sums", "known_error": "In our tests of r²SCAN on magnetic insulators, mostly with a U, the highest optical frequency at Γ, without any longitudinal shift, was typically 1% from the measured one and at worst 35% (17 crystals), and the entropy, which lacks the spins' part, up to 22% too low (4)."}, "notes": ["The force constants are from frozen waves at 8 distinct wavevectors, on a superlattice that is at least 12 Å across.", "Its magnetic state has less symmetry than its space group, as has any distortion that comes with it, which can split modes, and where it makes two kinds of one named point, the softer is listed.", "The LO–TO splitting is from Born charges and ε∞ found by perturbation theory with PBEsol+U, on the crystal as relaxed in PBEsol+U, with a U of 3.32 eV on Co, so the longitudinal modes and the highest frequency are less sure than the rest.", "The optical frequencies at Γ are without the shift of the longitudinal modes.", "The sums over the modes are given whether or not the crystal survives to each temperature, and leave out anharmonicity, thermal expansion and the spins' part.", "An instability between the calculated wavevectors could be missed, as could a weak one to a uniform strain.", "The Debye temperature is that of a Debye spectrum with the same mean frequency, and can lie far from the usual one, which rests on the sound waves.", "The dispersion's lines are in the reciprocal axes of the conventional cell, and run from Γ up to the wave that doubles the primitive cell. A point with * is interpolated, which is least sure for the lowest branches, and can make a real mode imaginary. At ζ = 0 the longitudinal modes have their shift for that direction. The moments make some equivalent directions unlike. Each line is only one of those, and its indices don't say which.", "Wavevectors q are in the reciprocal axes of the conventional cell.", "The values leave out spin–orbit coupling.", "The remaining notes are on the crystal's structure and ground state.", "r²SCAN can choose the wrong magnetic order, or give one to a crystal that really has none."], "caution": "The crystal's structure or ground state is in some doubt; see the notes after the results.", "values": {"has_imaginary_modes": false, "highest_frequency_cm-1": 408, "optical_frequencies_at_gamma_cm-1": [64, 67, 75, 83, 108, 111, 111, 121, 131, 133, 138, 141, 152, 153, 165, 180, 192, 243, 253, 278, 283, 284, 287, 299, 301, 327, 329, 331, 333, 335, 338, 341, 342, 344, 345, 346, 347, 350, 354, 355, 358, 363, 365, 369, 380], "highest_longitudinal_frequency_at_gamma_cm-1": 408, "frequencies_at_zone_boundary_cm-1": {"q = (0, 0, 1/2)": [49, 49, 51, 51, 72, 72, 106, 106, 117, 117, 121, 121, 138, 138, 150, 150, 161, 161, 176, 176, 240, 240, 278, 278, 284, 284, 303, 303, 326, 326, 333, 333, 334, 334, 342, 342, 345, 346, 350, 350, 355, 355, 357, 357, 363, 363, 401, 401], "q = (0, 1/2, 0)": [50, 54, 54, 56, 65, 73, 95, 100, 106, 111, 112, 120, 127, 130, 144, 144, 153, 159, 182, 187, 245, 254, 280, 283, 293, 294, 296, 298, 323, 326, 334, 335, 338, 338, 340, 343, 343, 344, 347, 349, 352, 354, 358, 360, 363, 371, 391, 396], "q = (1/2, 0, 1/2)": [50, 50, 53, 53, 80, 80, 94, 94, 97, 97, 103, 103, 132, 132, 138, 138, 155, 155, 198, 198, 252, 252, 281, 281, 297, 298, 302, 302, 328, 328, 334, 334, 338, 338, 341, 341, 343, 343, 350, 350, 352, 352, 365, 365, 375, 375, 388, 388], "q = (0, 1/2, 1/2)": [57, 57, 60, 60, 86, 86, 100, 100, 106, 106, 121, 121, 137, 137, 146, 146, 158, 158, 173, 173, 240, 240, 281, 281, 285, 285, 304, 304, 321, 322, 333, 333, 338, 338, 341, 341, 345, 345, 348, 348, 355, 355, 363, 363, 366, 366, 396, 396], "q = (1/2, 0, 0)": [60, 60, 65, 67, 78, 85, 88, 98, 103, 108, 110, 110, 128, 131, 144, 146, 156, 160, 184, 188, 241, 243, 279, 280, 289, 298, 302, 311, 322, 324, 332, 332, 337, 338, 343, 344, 348, 348, 350, 352, 352, 355, 361, 363, 366, 371, 393, 398], "q = (1/2, 1/2, 1/2)": [67, 67, 74, 74, 82, 82, 90, 90, 101, 101, 105, 105, 118, 118, 122, 122, 168, 168, 177, 177, 262, 262, 281, 281, 297, 297, 302, 303, 324, 324, 334, 334, 340, 340, 341, 341, 346, 346, 349, 349, 358, 358, 363, 364, 379, 379, 383, 383], "q = (1/2, 1/2, 0)": [72, 75, 76, 76, 79, 80, 88, 93, 103, 109, 115, 117, 124, 125, 132, 133, 165, 166, 172, 172, 245, 247, 270, 278, 294, 300, 309, 310, 321, 322, 334, 335, 340, 340, 341, 342, 345, 345, 352, 352, 354, 358, 364, 365, 378, 378, 382, 388]}, "dispersion_cm-1": {"(ζ, 0, 0)": {"ζ = 0": [0, 0, 0, 64, 67, 75, 83, 108, 111, 111, 121, 131, 133, 138, 141, 152, 154, 165, 180, 192, 243, 253, 278, 283, 285, 288, 299, 301, 327, 329, 332, 333, 335, 338, 341, 344, 344, 345, 347, 348, 353, 353, 358, 363, 365, 365, 380, 404], "ζ = 1/4*": [38, 43, 62, 67, 69, 75, 93, 103, 107, 112, 114, 118, 124, 124, 145, 148, 152, 170, 182, 193, 243, 247, 278, 280, 288, 291, 304, 305, 325, 327, 333, 334, 336, 337, 341, 343, 346, 347, 348, 351, 353, 354, 362, 362, 366, 367, 387, 401], "ζ = 1/2": [60, 60, 65, 67, 78, 85, 88, 98, 103, 108, 110, 110, 128, 131, 144, 146, 156, 160, 184, 188, 241, 243, 279, 280, 289, 298, 302, 311, 322, 324, 332, 332, 337, 338, 343, 344, 348, 348, 350, 352, 352, 355, 361, 363, 366, 371, 393, 398]}, "(0, ζ, 0)": {"ζ = 0": [0, 0, 0, 64, 67, 75, 83, 107, 111, 111, 121, 131, 133, 140, 143, 152, 153, 165, 181, 192, 243, 253, 278, 283, 285, 287, 299, 303, 327, 331, 331, 333, 335, 341, 341, 342, 344, 346, 347, 348, 350, 355, 356, 361, 363, 369, 380, 400], "ζ = 1/4*": [27, 31, 54, 63, 71, 77, 82, 103, 108, 111, 116, 122, 128, 132, 140, 151, 156, 162, 184, 189, 244, 254, 279, 283, 287, 290, 297, 302, 326, 327, 334, 334, 336, 340, 340, 342, 344, 345, 346, 348, 350, 356, 357, 360, 363, 370, 385, 399], "ζ = 1/2": [50, 54, 54, 56, 65, 73, 95, 100, 106, 111, 112, 120, 127, 130, 144, 144, 153, 159, 182, 187, 245, 254, 280, 283, 293, 294, 296, 298, 323, 326, 334, 335, 338, 338, 340, 343, 343, 344, 347, 349, 352, 354, 358, 360, 363, 371, 391, 396]}, "(0, 0, ζ)": {"ζ = 0": [0, 0, 0, 64, 67, 75, 83, 108, 111, 112, 121, 131, 133, 138, 141, 152, 153, 165, 180, 192, 243, 253, 278, 283, 285, 289, 299, 301, 327, 329, 332, 333, 335, 338, 341, 344, 345, 345, 346, 347, 353, 353, 358, 360, 363, 365, 380, 408], "ζ = 1/4*": [25, 26, 44, 65, 67, 74, 96, 104, 112, 117, 122, 129, 131, 136, 148, 153, 157, 161, 178, 186, 241, 247, 277, 281, 282, 291, 296, 305, 326, 328, 332, 333, 335, 336, 341, 343, 345, 345, 348, 349, 354, 354, 359, 359, 363, 364, 388, 407], "ζ = 1/2": [49, 49, 51, 51, 72, 72, 106, 106, 117, 117, 121, 121, 138, 138, 150, 150, 161, 161, 176, 176, 240, 240, 278, 278, 284, 284, 303, 303, 326, 326, 333, 333, 334, 334, 342, 342, 345, 346, 350, 350, 355, 355, 357, 357, 363, 363, 401, 401]}}, "density_of_states": {"bin_width_cm-1": 25, "percent_of_modes": [0, 2, 8, 6, 10, 7, 5, 4, 0, 3, 2, 8, 6, 20, 14, 4, 0]}, "mean_frequency_cm-1": 240, "mean_frequency_by_element_cm-1": {"Li": 324, "Co": 178, "Sn": 144, "S": 237}, "debye_temperature_of_the_mean_frequency_K": 460, "widest_gap_cm-1": 40, "branch_groups": [{"branches": 20, "range_cm-1": [0, 199], "kinetic_energy_percent": {"S": 51, "Sn": 23, "Co": 19}}, {"branches": 2, "range_cm-1": [239, 264], "kinetic_energy_percent": {"S": 84}}, {"branches": 6, "range_cm-1": [270, 312], "kinetic_energy_percent": {"S": 56, "Co": 31}}, {"branches": 20, "range_cm-1": [321, 408], "kinetic_energy_percent": {"Li": 49, "S": 43}}], "zero_point_energy_meV_per_atom": 44.6, "vibrational_free_energy_meV_per_atom": {"50 K": 44, "100 K": 41, "200 K": 27, "298 K": 4, "600 K": -109, "1000 K": -316}, "vibrational_entropy_J_per_K_mol_atoms": {"50 K": 2.7, "100 K": 8.2, "200 K": 18.8, "298 K": 27.0, "600 K": 43.3, "1000 K": 55.8}, "isochoric_heat_capacity_J_per_K_mol_atoms": {"50 K": 5.1, "100 K": 11.3, "200 K": 19.0, "298 K": 21.9, "600 K": 24.1, "1000 K": 24.6}, "isochoric_specific_heat_at_298_K_J_per_g_K": 0.548, "mean_on_site_force_constant_N_per_m": {"Li": 45, "Co": 142, "Sn": 231, "S": 127}, "rms_displacement_along_one_axis_at_298_K_Å": {"Li": 0.145, "Co": 0.108, "Sn": 0.103, "S": 0.113}, "rms_displacement_along_one_axis_at_0_K_Å": {"Li": 0.093, "Co": 0.048, "Sn": 0.04, "S": 0.056}, "rms_displacement_by_axis_at_298_K_Å": {"Li": {"a": 0.148, "b": 0.146, "c": 0.146}, "Co": {"a": 0.108, "b": 0.106, "c": 0.11}, "Sn": {"a": 0.102, "b": 0.102, "c": 0.106}, "S": {"a": 0.112, "b": 0.116, "c": 0.114}}}, "structure": {"cell": {"a": 6.365, "b": 6.707, "c": 10.184, "beta": 128.68}, "sites": [["Li", "2a", 0, 0.1628, 0], ["Li", "2a", 0.2536, 0.3359, 0.753], ["Co", "2a", 0.5018, 0.1725, 0.5041], ["Sn", "2a", 0.7454, 0.3282, 0.2501], ["S", "2a", 0.1354, 0.1752, 0.4995], ["S", "2a", 0.3767, 0.3169, 0.2607], ["S", "2a", 0.6195, 0.1504, 0.0041], ["S", "2a", 0.8565, 0.3306, 0.7406]], "relaxed_in": "r²SCAN", "starting_structure": "a measured one from the Crystallography Open Database"}, "ground_state": {"method": "r²SCAN", "program": "dft", "energy_above_hull_meV_per_atom": 0, "magnetic_order": "antiferromagnetic"}, "notes_on_the_results": {"notes": ["The zone's boundary is listed only where a wave doubles the cell. The softest mode there has 43% of its kinetic energy on Sn, 35% on S and 19% on Co.", "The forces are those of its calculated antiferromagnetic order at 0 K.", "The remaining notes are on the crystal's structure and ground state.", "Without a U, the gap in r²SCAN of a compound with moments on an open d shell can be several times too narrow."]}, "run_times": {"this_property": ["r²SCAN single point, 433 runs (spin-polarised): from 21 s (32 atoms, 32 k-points) to 1.7 min (64 atoms, 16 k-points) on 16 vCPUs, summing to 6.0 h.", "PBEsol+U single point, 3 runs (32 atoms, spin-polarised): from 15 s (18 k-points) to 36 s (60 k-points) on 16 vCPUs (AMD EPYC), summing to 68 s.", "PBEsol+U search for the lowest filling of the orbitals (32 atoms, 9 k-points, spin-polarised, light settings): 69 s on 4 vCPUs (AMD EPYC).", "PBEsol+U relaxation (32 atoms, 18 k-points, spin-polarised, 5 steps): 40 s on 16 vCPUs (AMD EPYC).", "PBEsol+U single point with band energies, 2 runs (32 atoms, 60 k-points, spin-polarised): 76 s (bands at 29 k-points) and 99 s (bands at 61 k-points) on 16 vCPUs (AMD EPYC).", "PBEsol+U DFPT permittivity and Born charges with their ground state (32 atoms, 30 k-points, further k-points of its own for the field's response, spin-polarised): 6.3 min on 16 vCPUs (AMD EPYC).", "phonopy, phonon spectrum and thermal properties from given force constants (16 atoms): 6 s on 4 vCPUs (AMD EPYC).", "phonopy, phonon density of states from given force constants (16 atoms): 3 s on 4 vCPUs (AMD EPYC).", "phonopy, phonon dispersion from given force constants (16 atoms): 3 s on 4 vCPUs (AMD EPYC).", "Together these used 98 vCPU-hours."]}}